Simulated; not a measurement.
{"formula": "C6H10ClNO", "space_group": "C2/c", "property": "band gap", "method": {"name": "HSE06, without phonons or spin–orbit coupling, but for the values that name the coupling", "program": "dft", "known_error": "In our tests on crystals of molecules or rare-gas atoms, HSE06's gap was 2 to 4.6 eV narrower than our G₀W₀'s and 3.8 narrower than one measured band gap, though 0.3 above one edge of absorption."}, "notes": ["Coordinates of k are in the reciprocal axes of the conventional cell."], "structure": {"cell": {"a": 18.074, "b": 7.19, "c": 10.82, "beta": 102.02}, "sites": [["C", "8f", 0.0893, 0.2347, 0.3792], ["C", "8f", 0.1104, 0.0306, 0.4022], ["C", "8f", 0.1073, 0.038, 0.0342], ["C", "8f", 0.1403, 0.3742, 0.4624], ["C", "8f", 0.1471, 0.3608, 0.6046], ["C", "8f", 0.1909, 0.1942, 0.6691], ["H", "8f", 0.031, 0.2564, 0.3902], ["H", "8f", 0.0544, 0.0049, 0.56], ["H", "8f", 0.0714, 0.0543, 0.8338], ["H", "8f", 0.0899, 0.2697, 0.281], ["H", "8f", 0.1088, 0.1898, 0.0365], ["H", "8f", 0.1208, 0.5147, 0.4333], ["H", "8f", 0.1672, 0.0038, 0.3856], ["H", "8f", 0.1761, 0.483, 0.6508], ["H", "8f", 0.1981, 0.3643, 0.4464], ["H", "8f", 0.2053, 0.0802, 0.1794], ["O", "8f", 0.247, 0.2221, 0.7556], ["N", "8f", 0.1711, 0.0221, 0.6314], ["Cl", "8f", 0.0548, 0.3663, 0.6474]], "relaxed_in": "r²SCAN+rVV10", "starting_structure": "a measured one from the Crystallography Open Database"}, "values": {"band_gap_eV": 5.5, "gap_type": "indirect", "valence_top_at": "Γ", "conduction_bottom_at": "zone-boundary point k = (1, 0, 0)", "least_direct_gap_eV": 5.64, "least_direct_gap_at": "zone-boundary point k = (1, 0, 0)", "band_gap_with_spin_orbit_eV": 5.5}, "ground_state": {"method": "r²SCAN+rVV10", "program": "dft", "energy_above_hull_meV_per_atom": 181, "band_gap_eV": 4.41, "magnetic_order": "none"}, "notes_on_the_results": {"notes": ["Spin–orbit coupling doesn't change the gap in r²SCAN on this structure, and so is taken not to change HSE06's.", "The remaining notes are on the crystal's structure and ground state.", "Its volume ends 8% smaller than in the measured structure from which it began. The calculation leaves out thermal and zero-point expansion."]}, "run_times": {"this_property": ["HSE06 single point with band energies (76 atoms, 9 k-points, bands at 6 k-points): 47 s on 16 vCPUs (Intel Xeon).", "r²SCAN single point, 2 runs (76 atoms): 13 s (16 k-points) and 26 s (72 k-points) on 16 vCPUs (Intel Xeon).", "r²SCAN single point with band energies, 2 runs (76 atoms, 16 k-points): 27 s (bands at 22 k-points) and 30 s (bands at 47 k-points) on 16 vCPUs (Intel Xeon).", "r²SCAN+SOC single point with band energies (76 atoms, 16 k-points, with a search for the band edges over many further k-points): 45 s on 16 vCPUs (Intel Xeon).", "Together these used 50 vCPU-minutes.", "Of these, the runs added for a study of the band edges with spin–orbit coupling (methods run: r²SCAN, r²SCAN+SOC) used 38 vCPU-minutes.", "A calculation may also rest on runs that weren't added for it."]}}